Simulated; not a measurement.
{"material": "amorphous Al₅₃Si₃₅Sr₁₂ oxynitride with 15% N", "family": "silicate, aluminate and oxynitride glasses", "design": {"Al": 53, "Mg": 0, "Sr": 12, "La": 0, "Y": 0, "Sc": 0, "Ta": 0, "Ti": 0, "nitrogen": 15}, "nominal_atomic_percent": {"Al": 21.18, "Si": 13.99, "Sr": 4.8, "O": 51.03, "N": 9.01}, "method": "A learned potential (a NEP fitted to r²SCAN) cooled 15 melts of about 400 atoms from 3595 K at 7 K/ps in LAMMPS. Its dynamics became unstable in 1 more. Anions were kept from pairing in the melts, and any percentage of N in the name is of the anions. The densities and neighbours are the potential's, at 300 K, over the 15 that stayed amorphous. The mean coordination counts the anions around a cation, which lie within 2.4 Å of Al, 2.1 Å of Si and 3.3 Å of Sr, or 0.1 Å more for nitrogen. The neighbours are counted in the same way. The rest are means over small cells, which the potential quenched faster. r²SCAN in the DFT code relaxed the atoms without spin, in a cell whose volume the potential had set, and HSE06 was run on the result. A gap lies between a cell's highest filled and lowest empty levels at Γ, so tail and defect states count. The formation energy is from the elements' crystals and O₂ and N₂ molecules, with no correction. The quench is many orders of magnitude faster than any real melt's, and the glass has no hydrogen or pores, so a deposited film may be denser or lighter. This composition may crystallise, unmix or lose nitrogen when it is really melted.", "check_against_measurements": {"summary": "This method's density was compared with 56 measurements on bulk silicate, aluminate and oxynitride glasses, of which 23 were new after the potential's last refit. It was 4% low on average and 11% low at worst, in the only glass with Ta, and a change between two glasses was off by 3.7% (root mean square). Only one glass had Ti, and every one with nitrogen also had Mg, Sr, Sc, Y or La. The number density is the same quantity over the known mean mass, so it has the same errors. No deposited film was compared, and nor was any gap, formation energy or coordination number.", "properties": {"density": {"bar": "met", "least_change_taken_as_resolved": "8%"}, "number density": {"bar": "met", "least_change_taken_as_resolved": "8%"}}}, "density_g_per_cm3": {"mean": 2.991, "standard_error": 0.01}, "atoms_per_nm3": {"mean": 77.426, "standard_error": 0.246}, "mean_coordination": {"mean": 4.517, "standard_error": 0.009}, "formation_energy_ev_per_atom": {"mean": -2.789, "standard_error": 0.012}, "r2scan_gap_ev": {"mean": 3.519, "standard_error": 0.074}, "hse06_gap_ev": {"mean": 4.42, "standard_error": 0.077}, "each_glass_density_g_per_cm3": [2.928, 3.038, 2.94, 3.035, 2.986, 2.969, 2.979, 3.006, 3.05, 2.983, 2.956, 2.97, 3.04, 3.003, 2.987], "neighbours": {"Al": {"O": {"number": 3.543, "distance_angstrom": 1.806}, "N": {"number": 0.65, "distance_angstrom": 1.88}}, "Si": {"O": {"number": 2.996, "distance_angstrom": 1.643}, "N": {"number": 1.004, "distance_angstrom": 1.714}}, "Sr": {"O": {"number": 6.686, "distance_angstrom": 2.727}, "N": {"number": 0.78, "distance_angstrom": 2.921}}}, "small_cells": {"asked": 6, "relaxed": 6, "with_hse06": 6, "whose_relaxation_ended_early": 0, "with_crystalline_order": 0}, "run_times": ["a learned potential's quench at 7 K/ps in LAMMPS, 4 melts to a run, 4 runs (398 to 403 atoms): 3,564 to 5,269 s each on 4 vCPUs (AMD EPYC).", "a learned potential's quench of 6 small cells in LAMMPS (80 atoms): 328 s on 4 vCPUs (AMD EPYC).", "r²SCAN relaxation, 6 runs (80 to 83 atoms): 23 to 142 s each on 16 vCPUs (AMD EPYC, Intel Xeon).", "r²SCAN single point, 6 runs (80 to 83 atoms): 6 to 9 s each on 16 vCPUs (AMD EPYC, Intel Xeon).", "HSE06 single point, 6 runs (80 to 83 atoms): 17 to 43 s each on 16 vCPUs (AMD EPYC, Intel Xeon)."]}